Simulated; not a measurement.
{"formula": "NiGe2", "space_group": "Cmce", "property": "dilute substitutional solute", "of": {"solute": "Sb"}, "method": {"name": "r²SCAN supercell, relaxed in a fixed cell and corrected for its strain", "program": "dft", "known_error": "In pure non-magnetic metals, plain r²SCAN missed 22 measured heats of solution by 0.13 eV on average and up to 0.5, 32 changes of volume by 0.6 Å³ and up to 3.8, with transition metals' the worst, and 18 bindings with a vacancy by 0.07 eV and up to 0.2, and all three heats at saturation were 0.3 to 0.7 eV too high; no compound was checked."}, "notes": ["One atom of Sb took the place of one of Ge or Ni in a supercell of 72 atoms that repeats every 10.8 Å, and the atoms were relaxed in the fixed cell. Each of three unlike sites was calculated.", "An element's sites are numbered in the order in which the structure lists them.", "The remaining notes are on the crystal's structure and ground state.", "A real form can lie above another if it is made at high pressure or temperature. DFT can also misrank two forms, as r²SCAN puts rutile above anatase, and hcp Co above bcc."], "structure": {"cell": {"a": 10.806, "b": 5.74, "c": 5.731}, "sites": [["Ni", "8d", 0.1156, 0, 0], ["Ge", "8e", 0.25, 0.2445, 0.25], ["Ge", "8f", 0, 0.1546, 0.3434]], "relaxed_in": "r²SCAN", "starting_structure": "a calculated one from the Materials Project"}, "values": {"replaces": "Ge", "site": ["Ge", "8e", 0.25, 0.2445, 0.25], "heat_of_solution_from_its_element_eV": 0.51, "chemical_potential_of_the_replaced_atom_for_that_heat_from_its_element_eV": 0.0, "heat_of_solution_at_saturation_eV": 0.54, "change_of_volume_Å3_per_solute_atom": 9.5}, "ground_state": {"method": "r²SCAN", "program": "dft", "energy_above_hull_meV_per_atom": 89, "magnetic_order": "none"}, "notes_on_the_results": {"notes": ["Its heat of solution on Ge1 is 0.51 eV, counted from rhombohedral Sb (space group R-3m). By these energies the host lies above a mixture of other phases, and so can't grow in equilibrium. The conditions that those would set stand in for its growth, with a chemical potential, counted from the element at 0 K, of 0.00 eV for Ge. The heat would be 0.64 eV on Ge2 and 2.90 eV on Ni. At saturation the heat on Ge1 is 0.54 eV, with chemical potentials, counted from the elements at 0 K, of −0.03 eV for Sb and 0.00 eV for Ge, in equilibrium with elemental Ge, solid NiGe from the Materials Project and solid NiSb₂ from the Materials Project. The higher the heat at saturation, the less dissolves. The host lies 89 meV per atom above its competing phases of other formulas, and is taken as level with them for the chemical potentials, which is a convention: setting them by the host and some of those phases could move a heat by many times that much.", "With the Sb on Ge1, relaxing moves the nearest atoms: 4 Ni by 0.07 Å outwards; 6 Ge by 0.09 Å outwards. The Sb stays on the site, and as nearest neighbours has 4 Ni at 2.55 to 2.58 Å and 6 Ge at 2.90 to 2.96 Å. By the cell's stress and the host's bulk modulus, each atom of Sb would swell the crystal by 9.5 Å³, or 64% of a mean atom's volume. For the fixed cell's strain, 0.02 eV has been taken off its energy there. For a large misfit, larger cells changed the heats by up to 0.2 eV in our three tests, and may change them by more. This state has no moments, and no run started with one on the solute.", "On Ge2 the Sb would change the volume by +9.2 Å³, and has 4 Ni at 2.58 Å and 3 Ge at 2.66 to 2.89 Å. On Ni it would change the volume by +27.7 Å³, and has 1 Ni at 2.52 Å and 8 Ge at 2.68 to 2.91 Å.", "No site between the atoms was calculated. Each cell was relaxed again after the Sb had been pushed 0.3 Å off its place, so that no symmetry could hold it. That gained no more than 0.02 eV. A lower form may still have been missed. Zero-point motion and the entropy of vibrations are left out.", "The remaining notes are on the crystal's structure and ground state.", "Another structure of this formula, one built by analogy with a form of NiSi₂, in space group Fm-3m, lies 26 meV per atom below the crystal."]}, "run_times": {"this_property": ["Choice of a supercell: 3 s on 16 vCPUs (AMD EPYC).", "r²SCAN single point (12 atoms, 864 k-points): 17 s on 16 vCPUs (AMD EPYC).", "r²SCAN single point, 8 runs: from 12 s (12 atoms, 864 k-points) to 4.2 min (72 atoms, 144 k-points) on 16 vCPUs (AMD EPYC), summing to 18 min.", "r²SCAN relaxation in a fixed cell, 9 runs (72 atoms, 16 k-points): from 46 s (4 steps) to 1.7 min (5 steps) on 16 vCPUs, summing to 11 min.", "Together these used 7.8 vCPU-hours.", "Its runs, timed or not, include those on the perfect crystal, but not any shared ones behind its elements' energies and its competing phases."]}}